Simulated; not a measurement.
{"title": "Dissociative adsorption, on Ru(0001), with a quarter layer of O in hcp hollows (2×2): Si₂Cl₆ dissociates at its bond to SiCl₃", "sort": "dissociative adsorption", "process": "Steps of this sort occur in chemical vapour and atomic layer deposition. These molecules and this surface are one of many combinations that were calculated for comparison, and need not be a working process.", "equation": "Si₂Cl₆ → SiCl₃* + SiCl₃*", "notation": "A star marks what is bound to the surface. SiCl₃ is trichlorosilyl.", "surface": "Ru(0001), with a quarter layer of O in hcp hollows (2×2)", "molecules": ["Si₂Cl₆, hexachlorodisilane (HCDS)"], "series": [{"series": "on several surfaces: Si₂Cl₆ dissociates at its bond to SiCl₃", "what_changes": "the surface", "here": "Ru(0001), with a quarter layer of O in hcp hollows (2×2)"}], "method": {"slab": "The slab was cut from the bulk crystal, with 4 atomic layers. The lowest 2 are held at the bulk's places. The cell has r²SCAN+rVV10's own lattice constants. For this record DFT relaxed all but the 32 held atoms of the slab's 68 (Ru₆₄O₄), in a periodic cell of 10.79 by 10.79 Å at 120° (1.01 nm²) that is 27.5 Å high.", "dft": "Plane-wave PAW DFT in our DFT code, with a cutoff of 540 eV (around which the plane waves fade out), a 3×3 mesh of k-points shifted from Γ by 0.5 and 0.5 of a step, Gaussian smearing of 0.2 eV and a dipole correction. Each gas is one molecule in a box, at the same cutoff. Structures were converged on r²SCAN+rVV10's own forces, to 0.03 eV/Å unless a doubt says otherwise, by our optimiser, in which a learned potential only chooses the next point. Each energy is then a single point with a search for lower electronic states, magnetic ones included. The values in rev-vdW-DF2 and RPBE are such single points on r²SCAN+rVV10's structures, and not those methods' own minima or saddles. RPBE has no dispersion term, so can put a state that dispersion binds, as it does a large adsorbed molecule, far too high.", "search": "Paths were searched with the potential PET-MAD (PET-MAD-S 1.6, learned from r²SCAN without spin), with D3(BJ) added. From 9 choices of reacting atoms it relaxed 240 poses with the bonds half made, tried to climb from 2 of them to saddles, and drove the bonds from 78 other starts, and found 2 paths, repeats included. The choices were of these sorts: with the molecule's Si brought to an O atom bonded to three Ru, and its Si to a Ru atom bonded to nine Ru; with the molecule's Si brought to an O atom bonded to three Ru, and its Si to a Ru atom bonded to one O and nine Ru; over one Ru atom; with the molecule's Si brought to a Ru atom bonded to one O and nine Ru, and its Si to a Ru atom bonded to nine Ru; with the molecule's Si brought to a Ru atom bonded to nine Ru, and its Si to a Ru atom bonded to one O and nine Ru; with the molecule's Si brought to a Ru atom bonded to one O and nine Ru, and its Si to a Ru atom bonded to one O and nine Ru; with only the ligand brought to a Ru atom bonded to nine Ru. A second learned potential made 113 further searches for saddles and relaxed 200 poses of the adsorbed gas. 2 of the lowest paths were then tried in DFT. A path, or another reaction altogether, may exist.", "zero_point_terms": "They are harmonic, from the vibrations of 12 atoms at and around the reacting bonds, with all the others held. Each is for r²SCAN+rVV10's own states, and needn't suit a method whose value is between others. ", "warnings": "The optimiser's points go through the program's interface for dynamics, which can warn of a trajectory's energy whenever the search jumps to an unrelated structure. A real change of electronic state at a given structure shows against its single point, and is then listed as a doubt."}, "known_errors": ["This sort of step missed our check against measurements. Against 10 barriers from the gas to the dissociation of H₂, CH₄ and NH₃ on elemental metals, derived from experiments, r²SCAN+rVV10 was off by 0.34 eV on average (55% of their mean size), and too low in 9. Of 24 differences over 0.3 eV between those cases, r²SCAN+rVV10 had the right sign in 24, and was off by 0.26 eV (35%) on average. Most of the references are for a rigid face, where ours relaxes. That of H₂ on Ru is on the way in from the gas, where ours is a later saddle. No precursor was checked.", "In 97 random steps of this kind, searched with one potential, a second search with twice the tries found a path more than 0.1 eV lower, or one with no barrier, in 16, where barriers averaged 0.9 eV. Three slower ones hadn't ended, and neither search can find a mechanism that wasn't among its routes.", "On our structures, mostly of non-metals, VASP's single points repeated 133 of r²SCAN+rVV10's barriers to 0.008 eV on average (1% of their mean size), and 159 reaction energies to 0.012 eV (1%). A finer k-mesh moved such values by under 0.01 eV on average (under 1%), and by 0.17 eV at most.", "Energies are electronic ones, extrapolated to no smearing, with no zero-point, thermal or entropy terms and no spin–orbit coupling. They hold for this slab and coverage, and the slab's size wasn't varied for this case."], "doubts": ["Some of these results are doubtful; see the notes after them."], "reacting_bonds": {"where_the_product's_search_began": "with the molecule's Si brought to an O atom bonded to three Ru, and its Si to a Ru atom bonded to one O and nine Ru", "bonds_to_break": ["Si69–Si71"], "pairs_that_the_search_drew_together": ["Si69–O66", "Si71–Ru52"]}, "outcome": "No path for this step was found, so the barrier is unknown. One search ended thus: “It reacted in another way first.” The product is the lowest that a separate search with the potential found, relaxed by DFT.", "values": [{"quantity": "barrier", "definition": "No path was found.", "eV": null}, {"quantity": "adsorption energy", "definition": "The energy of the adsorbed complex less that of the reactants apart. It's negative where the gas binds, before it reacts. Places near the reacting sites were searched, and DFT also began from the lowest pose of a separate search over the whole face.", "eV": {"r²SCAN+rVV10": -1.96, "rev-vdW-DF2": -1.63, "RPBE": 0.69}, "agreement": "The slab's 2 methods with dispersion agree on the sign, and span 0.33 eV, or 17% of r²SCAN+rVV10's value. RPBE, without dispersion, has the opposite sign to r²SCAN+rVV10.", "zero_point_term_to_add_eV": {"r²SCAN+rVV10": 0.0}}, {"quantity": "reaction energy", "definition": "The energy of the surface after the step less that of the reactants apart. It's negative where the step releases energy.", "eV": {"r²SCAN+rVV10": -3.37, "rev-vdW-DF2": -2.82, "RPBE": -0.34}, "agreement": "The slab's 2 methods with dispersion agree on the sign, and span 0.55 eV, or 16% of r²SCAN+rVV10's value. RPBE, without dispersion, has the same sign as r²SCAN+rVV10.", "zero_point_term_to_add_eV": {"r²SCAN+rVV10": 0.04}}], "states": {"about": "All of these are r²SCAN+rVV10's, unless a key names another method. An atom's number is its place in the cell, and a bonded neighbour is any atom within about 1.3 times the sum of the covalent radii, which at a saddle can be a mere contact. Energies count from the surface before the step, with any arriving gas far away. Where a molecule has no bound empty level, its LUMO is a state of its box. A d band's centre is taken from 10 eV below the Fermi level to 5 eV above. The dipole is the whole cell's, and is positive where its positive end is on top.", "in_order": [{"state": "the surface before the step", "is": "a minimum", "bonded_neighbours_Å": {"Ru52": "O66 2.00, 9 Ru at 2.54 to 2.86", "O66": "Ru51 2.00, Ru63 2.00, Ru52 2.00"}, "bader_charges_e": {"Ru52": 0.24, "O66": -0.93}, "work_function_eV": 5.29, "d_band_centres_from_the_fermi_level_eV": {"Ru52": -1.88}, "dipole_e_Å": -0.09}, {"state": "the arriving gas", "is": "a molecule of Si₂Cl₆", "lengths_Å": {"Si69–Si71": 2.33}, "bonded_neighbours_Å": {"Si69": "Cl76 2.03, Cl74 2.03, Cl75 2.03, Si71 2.33", "Si71": "Cl73 2.03, Cl72 2.03, Cl70 2.03, Si69 2.33"}, "bader_charges_e": {"Si69": 2.27, "Si71": 2.27}, "homo_lumo_gap_eV": {"r²SCAN+rVV10": 6.07}}, {"state": "the adsorbed complex", "is": "a minimum off the path, the lowest that was found with the gas whole, which may lie at another site", "energy_eV": -1.96, "lengths_Å": {"Si69–Si71": 2.48, "Si71–O65": 1.78, "Si71–Ru50": 2.49}, "bonded_neighbours_Å": {"Ru50": "O65 2.11, Si71 2.49, 9 Ru at 2.55 to 2.83", "O65": "Si71 1.78, Ru50 2.11, Ru61 2.17, Ru49 2.17", "Si69": "Cl74 2.04, Cl75 2.04, Cl76 2.20, Si71 2.48", "Si71": "O65 1.78, Cl72 2.08, Cl70 2.39, Cl73 2.39, Si69 2.48, Ru50 2.49"}, "bader_charges_e": {"Ru50": 0.02, "O65": -1.27, "Si69": 1.98, "Si71": 2.18, "sum over the atoms from the gas": 0.08}, "work_function_eV": 5.63, "dipole_e_Å": -0.29, "other_bonds_since_the_reactants": "Ru50–Si71, Ru54–Cl70, Ru56–Cl76, Ru62–Cl73 and O65–Si71 formed"}, {"state": "the surface after the step", "is": "a minimum", "energy_eV": -3.37, "lengths_Å": {"Si69–Si71": 4.8, "Si69–O66": 1.56, "Si71–Ru52": 2.95}, "bonded_neighbours_Å": {"Ru52": "9 Ru at 2.57 to 2.78, Cl72 2.67", "O66": "Si69 1.56, Ru63 2.06", "Si69": "O66 1.56, Cl75 2.02, Cl76 2.08, Cl74 2.10", "Si71": "Cl73 2.05, Cl72 2.11, Cl70 2.14, Ru49 2.29"}, "bader_charges_e": {"Ru52": 0.07, "O66": -1.46, "Si69": 3.08, "Si71": 2.23, "sum over the atoms from the gas": 0.96}, "work_function_eV": 4.91, "dipole_e_Å": 0.11, "other_bonds_since_the_reactants": "Ru49–Si71, Ru51–Cl74, Ru52–Cl72, Ru62–Cl76 and Ru64–Cl70 formed, and Ru51–O66 and Ru52–O66 parted"}]}, "structures": {"about": "Positions in Å of the reacting groups and the atoms that hold them, with the vacuum along +z. The slab is periodic in its plane, so two bonded atoms may be printed a cell apart. The minima and saddles are r²SCAN+rVV10's.", "the surface before the step": "Ru49 -3.97 10.08 12.37; Ru51 -1.27 5.41 12.37; Ru52 -2.70 7.88 12.37; Ru62 -2.70 3.12 12.27; Ru63 -4.13 5.41 12.37; Ru64 -5.40 7.79 12.27; O66 -2.70 6.23 13.50", "the surface after the step": "Ru49 -4.00 10.12 12.41; Ru51 -1.29 5.44 12.33; Ru52 -2.65 7.81 12.34; Ru62 -2.71 3.10 12.31; Ru63 -4.07 5.43 12.35; Ru64 -5.39 7.78 12.34; O66 -4.01 5.42 14.41; Si69 -2.95 4.69 15.30; Cl70 -5.47 8.05 14.90; Si71 -3.81 9.36 14.56; Cl72 -2.19 8.07 14.96; Cl73 -3.82 10.62 16.18; Cl74 -0.96 5.23 14.90; Cl75 -3.22 4.91 17.29; Cl76 -2.85 2.67 14.86"}, "notes_on_the_results": {"doubts": ["In the adsorbed complex two Cl atoms of one Si are already shared with the metal (Si–Cl 2.39 Å, 18% longer than in the gas, and Ru–Cl 2.41 Å), and that Si is bonded to a surface O and Ru. So the molecule is partly split, and a whole one may bind less."]}, "run_times": ["search for the step's paths with the learned potential PET-MAD and D3(BJ), 2 runs (76 atoms): 7,289 to 10,021 s each on 16 vCPUs (AMD EPYC).", "first guesses at the step's saddles with the learned potential PET-MAD and D3(BJ), 2 runs (76 atoms): 266 to 540 s each on 16 vCPUs (AMD EPYC, Intel Xeon).", "searches for saddles and their ends with a learned potential, and not DFT, 3 runs (76 atoms): 20 to 442 s each on one shared H100.", "relaxations with a learned potential, and not DFT, 3 runs (76 atoms): 16 to 52 s each on one shared H100.", "checks of the proposed structures with the learned potential PET-MAD and D3(BJ), 3 runs (76 atoms): 24 to 108 s each on 8 vCPUs (AMD EPYC).", "r²SCAN+rVV10 relaxation in our DFT code, with the learned potential PET-MAD choosing the steps, 16 runs (68 to 76 atoms): 107 to 401 s each on 16 vCPUs (AMD EPYC, AMD EPYC 9755, Intel Xeon, Intel Xeon 6975P-C).", "r²SCAN+rVV10 single point in our DFT code, with a search for lower electronic states, 16 runs (68 to 76 atoms): 878 to 2,154 s each on 16 vCPUs (AMD EPYC, AMD EPYC 9755, Intel Xeon, Intel Xeon 6975P-C).", "r²SCAN+rVV10 relaxation of a molecule in our DFT code, with the learned potential PET-MAD choosing the steps (8 atoms): 18 s on 8 vCPUs (AMD EPYC).", "r²SCAN+rVV10 single point of a molecule in our DFT code, with a search for lower electronic states (8 atoms): 25 s on 8 vCPUs (AMD EPYC).", "r²SCAN+rVV10 search for saddles and their ends in our DFT code, with the learned potential PET-MAD choosing the steps, 2 runs (76 atoms): 8,682 to 12,405 s each on 16 vCPUs (AMD EPYC).", "search for the lowest product with the learned potential PET-MAD and D3(BJ) (76 atoms): 315 s on 16 vCPUs (AMD EPYC).", "rev-vdW-DF2 single point of a molecule in our DFT code, with a search for lower electronic states (8 atoms): 36 s on 8 vCPUs (Intel Xeon).", "RPBE single point of a molecule in our DFT code, with a search for lower electronic states (8 atoms): 17 s on 8 vCPUs (Intel Xeon).", "rev-vdW-DF2 single point in our DFT code, with a search for lower electronic states, 6 runs (68 to 76 atoms): 278 to 722 s each on 16 vCPUs (AMD EPYC, AMD EPYC 9755, Intel Xeon 6975P-C).", "RPBE single point in our DFT code, with a search for lower electronic states, 6 runs (68 to 76 atoms): 288 to 780 s each on 16 vCPUs (AMD EPYC, AMD EPYC 9755, Intel Xeon).", "r²SCAN+rVV10 force constants by finite differences in our DFT code, 6 runs (68 to 76 atoms): 1,538 to 7,742 s each on 16 vCPUs (AMD EPYC 9755, Intel Xeon).", "r²SCAN+rVV10 force constants by finite differences in our DFT code (8 atoms): 246 s on 8 vCPUs (Intel Xeon).", "turning groups about their bonds, with no energies: 3 s on 4 vCPUs (AMD EPYC)."]}